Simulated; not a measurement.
{"formula": "CH6N2O3", "space_group": "Pbcn", "property": "relaxed structure and formation energy", "method": {"name": "r²SCAN+rVV10", "program": "dft", "known_error": "On molecular and organic crystals with hydrogen in our tests, none with a Hubbard U, it put 14 formation energies 0.1 eV per atom below their measured enthalpies, and made volumes 5% too small, on average. Its competing phases and elements may have used any of our builds. Put on one zero, their energies agreed within 0.13 meV per atom in nine of ten, but about one magnetic run in fifty ended in another state."}, "notes": ["A learned potential took the relaxation's first steps, and DFT finished it. No distortion of lower symmetry was looked for, except any that an order of spins or orbitals brings, so the crystal may be unstable against one.", "The hull is built from a list of measured and predicted phases of these elements, in the same method. Most of those were relaxed by a learned potential and then loosely by DFT, which in a few left the potential's cell as it was.", "The formation energy leaves out zero-point energy, which matters with so much hydrogen, and in our tests those of compounds rich in N–H bonds lay 0.06 to 0.19 eV per atom below their measured enthalpies.", "The cohesive energy is relative to free atoms, and not to free molecules.", "An organic compound can lie far above the hull and still keep, since its bonds change only over high barriers.", "The groups are judged by their atoms' distances, and leave out bonds to metals.", "A label such as H1 counts that element's sites, in the structure's order.", "The formation energy is relative to graphite, H₂ molecules, O₂ molecules and N₂ molecules.", "In a crystal of molecules, the gap in r²SCAN+rVV10 was typically 35 to 45% narrower than by G₀W₀ in our tests."], "structure": {"cell": {"a": 4.781, "b": 12.738, "c": 6.418}, "sites": [["C", "4c", 0, 0.1237, 0.25], ["H", "8d", 0.1944, 0.2569, 0.1431], ["H", "8d", 0.1689, 0.3626, 0.553], ["H", "8d", 0.2388, 0.4559, 0.1896], ["O", "4c", 0, 0.0241, 0.25], ["O", "8d", 0.0835, 0.405, 0.1559], ["N", "8d", 0.1857, 0.1774, 0.136]], "relaxed_in": "r²SCAN+rVV10", "before_relaxation": {"source": "a measured one from the Crystallography Open Database", "space_group": "Pbcn", "cell": {"a": 4.821, "b": 12.873, "c": 6.732}, "sites": [["C", "4c", 0, 0.119, 0.25], ["H", "8d", 0.1847, 0.2509, 0.1427], ["H", "8d", 0.1847, 0.3665, 0.5522], ["H", "8d", 0.2348, 0.4506, 0.1898], ["O", "4c", 0, 0.0211, 0.25], ["O", "8d", 0.0804, 0.4014, 0.1584], ["N", "8d", 0.1787, 0.1726, 0.1371]]}}, "values": {"formation_energy_eV_per_atom": -0.578, "energy_above_hull_meV_per_atom": 275, "cohesive_energy_eV_per_atom": 3.9, "band_gap_eV": 5.28, "gap_is_direct": false, "least_direct_gap_eV": 5.36, "density_g_per_cm3": 1.6, "volume_Å3_per_atom": 8.14, "magnetic_order": "none", "covalent_groups_of_non_metals_per_formula_unit": {"CH4N2O": 1, "H2O2": 1}, "dimensions_of_bonding": 0, "is_polar": false, "nearest_neighbours_Å": {"H–N": 1.01, "H–O": 1.01, "C–O": 1.27}, "neighbours": {"C": "1 O at 1.27 Å and 2 N at 1.34 Å", "H1 and H2": "1 N at 1.01 to 1.02 Å, facing 1 O at 1.88 to 1.96 Å (N–H···O 162 to 163°)", "H3": "1 O at 1.01 Å, facing 1 O at 1.57 Å (O–H···O 174°)", "O1": "1 C at 1.27 Å", "O2": "1 H at 1.01 Å and 1 O at 1.45 Å", "N": "2 H at 1.01 and 1.02 Å (120° apart) and 1 C at 1.34 Å"}, "lowest_mixture_of_other_formulas": [{"formula": "(NH4)4(CO3)(HCO3)2·H2O", "space_group": "Fmm2", "share_of_atoms": 0.514, "formation_energy_eV_per_atom": -0.915, "structure_is_from": "the Materials Project"}, {"formula": "NH4HCO3", "space_group": "Pccn", "share_of_atoms": 0.278, "formation_energy_eV_per_atom": -0.965, "structure_is_from": "the Materials Project"}, {"formula": "NH4CH2O2N", "space_group": "Ibam", "share_of_atoms": 0.153, "formation_energy_eV_per_atom": -0.731, "structure_is_from": "the Materials Project"}, {"formula": "N2", "space_group": "P4_2/mnm", "share_of_atoms": 0.056, "formation_energy_eV_per_atom": -0.047, "structure_is_from": "the Materials Project"}], "energy_above_that_mixture_meV_per_atom": 275}, "measured": ["Measured at 81 K: a = 4.821 Å, b = 12.873 Å and c = 6.732 Å (Fritchie and McMullan, Acta Crystallographica B 37, 1086, 1981; COD 2106955). The relaxed volume is 6.5% smaller. In the measured cell, the relaxed fractional coordinates put every atom within 0.10 Å of its measured place.", "Measured: volume 8.70 Å³/atom (diffraction)."], "notes_on_the_results": {"notes": ["Its volume ends 6% smaller than in the measured structure from which it began. The calculation leaves out thermal and zero-point expansion.", "The strongest bonds, judged by their lengths, form separate CH₄ON₂ and H₂O₂ groups, and the shortest contact between those is H–O at 1.57 Å. Between atoms other than H it is O–O at 2.58 Å.", "Learned potentials relaxed some other structures of this formula and put them higher, and DFT didn't calculate them. The nearest is in space group Pnma, and is estimated to lie about 150 meV per atom higher.", "The relaxed crystal is itself among the listed phases, one from the Materials Project, and the Materials Project or the COD lists a sample in its space group.", "No moments survive from a start with parallel spins.", "The band gap is indirect, from Γ to a point near k = (0.17, 0.07, 0.31). The least direct gap lies at a point near k = (0.11, 0, 0.33). Here k is in the reciprocal axes of the conventional cell."]}, "run_times": {"relaxation_and_ground_state": ["The learned potential PET-MAD, first guess at the structure, which DFT may not use (48 atoms): 13 s on 4 vCPUs (AMD EPYC).", "r²SCAN+rVV10 single point (48 atoms, 24 k-points, spin-polarised): 12 s on 16 vCPUs (Intel Xeon).", "r²SCAN+rVV10 relaxation, 3 runs (48 atoms): from 7 s (96 k-points, 2 steps) to 21 s (24 k-points, 14 steps) on 16 vCPUs, summing to 36 s.", "r²SCAN+rVV10 single point with band energies, 5 runs (48 atoms, 24 k-points): from 4 s (bands at 10 k-points) to 19 s (bands at 58 k-points) on 16 vCPUs (Intel Xeon), summing to 55 s.", "Together these used 28 vCPU-minutes."]}}